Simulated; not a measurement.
{"formula": "Mg6ZnGa2", "space_group": "C2/m", "property": "orbital make-up of the electronic states", "method": {"name": "r²SCAN, with Löwdin's projections of the states", "program": "our DFT code", "known_error": "In our tests on 61 crystals, our DFT code and VASP agreed within 0.05 eV on a centre and 1 point on a share nine times in ten, but another choice of orbitals often changes a share by 10 to 60% of itself, and typically moves a centre by 0.1 eV, or by 0.3 for an early metal's d and 0.7 for a metal's p."}, "notes": ["Our DFT code projects the states on free atoms' orbitals, made orthogonal by Löwdin's method, and our own script averages over energy, so counts and shares are approximate.", "A shell's centre is the mean energy of the middle 80% of its filled states, over all its element's atoms, and its marks are the means around their 10% and 90% points. Its count includes its share of the bonds, so a formally empty shell has one too.", "In our tests against measurement (in arXiv:1505.05245 and arXiv:2007.11150), r²SCAN put the d states of Zn and Cd 1.6 to 3.2 eV too high.", "Energies are from the Fermi level, and states are counted down to −17 eV. A shell may have gaps between its marks, so its centre is a mean and needn't be a level. Weight in a distant band can pull a mark far out, and the centre too.", "Densities of states are of both spins, and are converged to about 5%, except beside narrow peaks and in dips. Those at the Fermi level are averaged over about 0.1 eV, so beside a steep edge they take in its tail."], "caution": "Some of these results are doubtful; see the notes after them.", "structure": {"cell": {"a": 9.245, "b": 4.395, "c": 8.947, "beta": 104.55}, "sites": [["Mg", "4i", 0.0016, 0, 0.6838], ["Mg", "4i", 0.3326, 0, 0.4443], ["Mg", "4i", 0.3371, 0, 0.0973], ["Zn", "2a", 0, 0, 0], ["Ga", "4i", 0.3289, 0, 0.7695]], "relaxed_in": "r²SCAN", "starting_structure": "a calculated one from the Alexandria database"}, "values": {"filled_shells": {"Zn 3d": {"electrons_per_atom": 10.0, "centre_eV": -7.56, "lower_mark_eV": -7.7, "upper_mark_eV": -7.4}, "Ga 4s": {"electrons_per_atom": 1.7, "centre_eV": -6.24, "lower_mark_eV": -8.3, "upper_mark_eV": -2.2}, "Ga 4p": {"electrons_per_atom": 3.6, "centre_eV": -2.75, "lower_mark_eV": -5.5, "upper_mark_eV": -0.7}}, "states_at_the_fermi_level_per_eV_per_atom": 0.35, "mean_states_per_eV_per_atom_in_ranges_from_the_fermi_level": {"−1.5 to 0 eV": 0.35, "−0.3 to 0 eV": 0.36, "0 to 0.3 eV": 0.33, "0 to 1.5 eV": 0.37}, "shares_at_the_fermi_level_percent": {"Ga 4p": 31, "Ga 4s": 4, "the rest": 64}, "states_at_the_fermi_level_per_eV_per_atom_of_its_element": {"Zn 3d": 0.008, "Ga 4s": 0.071, "Ga 4p": 0.5}}, "ground_state": {"method": "r²SCAN", "program": "our DFT code", "energy_above_hull_meV_per_atom": 84, "magnetic_order": "none"}, "notes_on_the_results": {"notes": ["Within 1.5 eV of the Fermi level the density of states, per eV and atom and averaged over about 0.1 eV, is highest (0.39) at the upper end of that range. Within 1.5 eV of the Fermi level it is lowest (0.31) at −0.65 eV.", "The rest of the states lies in shells that aren't named, such as most elements' outer s, or in no orbital, as between the atoms. At the Fermi level it is so large that the named shells are a poor description. Most metals' empty p shells aren't projected on, so their neighbours' counts and shares take in part of that weight."]}, "run_times": {"this_property": ["Our DFT code, r²SCAN single point with density of states (9 atoms, 324 k-points, 2,312-point k-mesh for the density of states): 33 s on 16 vCPUs (AMD EPYC)."]}}